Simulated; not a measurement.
{"material": "amorphous Y₀.₇Mg₀.₃O₁.₃₅ on GaN", "family": "amorphous insulators on GaN and silicon carbide", "design": {"channel": "GaN", "host": "Y", "guest": "Mg", "share": 0.3, "nitrogen": 0}, "what": "one periodic stack of partly crystallised Y₀.₇Mg₀.₃O₁.₃₅ and GaN(0001), with two interfaces", "formula": "Ga120Mg14Y32H18N120O71", "method": "Quenched from the melt with the learned potential PET-MAD, and partly relaxed in r²SCAN with the channel's inner planes held. The barriers use this stack's line-up, HSE06 edges for the channel, and dielectric-dependent PBE0 edges for the vibrating glass. The channel is two mirrored halves, whose backs are capped with hydrogen and face each other across a gap.", "check_against_measurements": {"summary": "Barriers for holes were compared with 18 photoemission values from three groups, mostly of simple oxides on GaN. A change of insulator within one group's values was 0.63 eV off, against 1.03 eV for predicting no change, but among the metal oxides alone it was hardly better than predicting no change. Barriers for electrons failed the same check (1.6 eV off, no better than no change), and oxynitrides, the interface's own dipole and the other properties are unchecked.", "properties": {"barrier for holes": {"bar": "missed, with an error in a change of 0.63 eV, where 0.5 was allowed and predicting no change gives 1.03", "least_change_taken_as_resolved": "0.65 eV"}}, "failed": {"barrier for electrons": "an error in a change of 1.63 eV, against a bar of 0.50 and 1.60 for predicting no change"}}, "known_limit": "Against 12 measured cases on GaN and SiC, ten of this method's conduction edges were within about 0.8 eV, as often high as low. MgO's was about 3 eV too low, and that of an oxide of Al and Ti 1.5 eV too high. So a change in the barrier for electrons between insulators was no better than predicting none.", "caveats": ["By our own rule, a cell is partly crystallised if its cations' strongest Bragg peak is over half a perfect crystal's. Glassy ones have 0.15 to 0.4 of it, and some lie between.", "The hybrid's gaps of these glasses can miss those of real films by about 2 eV either way. Silica's is 9.9 eV against a measured 8.9 (Afanas'ev and Stesmans, 2000), and MgO's barriers on GaN are 2.3 eV for holes and 0.1 for electrons, against a measured 1.2 and 2.8 (Supardan and colleagues, 2019)."], "quench_ps": 13.8, "partly_crystallised": true, "strongest_bragg_peak_of_the_cations": 0.533, "barriers_ev": {"electrons": 1.197, "holes": 1.291}, "r2scan_gap_at_one_k_point_ev": 2.364, "largest_force_left_ev_angstrom": 0.032, "structure_from_learned_potential": {"lattice_angstrom": [[9.567, 5.524, 0.0], [-9.567, 5.524, 0.0], [0.0, 0.0, 45.643]], "sites_fractional": [["Ga", 0.999, 0.5029, 0.6154], ["Ga", 0.1659, 0.8365, 0.6135], ["Ga", 0.9972, 0.0019, 0.613], ["Ga", 0.1673, 0.3364, 0.6146], ["Ga", 0.3353, 0.6695, 0.6137], ["Ga", 0.3362, 0.1686, 0.6152], ["Ga", 0.5014, 0.5015, 0.6144], ["Ga", 0.6655, 0.834, 0.6151], ["Ga", 0.4972, 0.9978, 0.6163], ["Ga", 0.6675, 0.3341, 0.6155], ["Ga", 0.8309, 0.6661, 0.6138], ["Ga", 0.8288, 0.1649, 0.6153], ["N", 0.1663, 0.6672, 0.6008], ["N", 0.3345, 0.0021, 0.6008], ["N", 0.1677, 0.1691, 0.601], ["N", 0.3338, 0.5012, 0.6006], ["N", 0.5002, 0.8349, 0.6003], ["N", 0.5025, 0.3354, 0.6008], ["N", 0.6657, 0.6682, 0.6002], ["N", 0.8304, 0.0012, 0.6003], ["N", 0.6637, 0.1661, 0.6014], ["N", 0.8325, 0.4996, 0.6006], ["N", 0.9976, 0.8344, 0.6], ["N", 0.9978, 0.3336, 0.6018], ["Ga", 0.1665, 0.6664, 0.5579], ["Ga", 0.3342, 0.0005, 0.5581], ["Ga", 0.1673, 0.1672, 0.558], ["Ga", 0.3337, 0.5002, 0.5578], ["Ga", 0.5004, 0.834, 0.5579], ["Ga", 0.5007, 0.3337, 0.5581], ["Ga", 0.6665, 0.6671, 0.5577], ["Ga", 0.8325, 0.0001, 0.5577], ["Ga", 0.666, 0.1664, 0.5584], ["Ga", 0.8331, 0.4996, 0.5579], ["Ga", 0.9995, 0.8332, 0.5575], ["Ga", 0.9995, 0.3333, 0.5584], ["N", 0.0, 0.5, 0.5438], ["N", 0.1667, 0.8333, 0.5438], ["N", 0.0, 0.0, 0.5438], ["N", 0.1667, 0.3333, 0.5438], ["N", 0.3333, 0.6667, 0.5438], ["N", 0.3333, 0.1667, 0.5438], ["N", 0.5, 0.5, 0.5438], ["N", 0.6667, 0.8333, 0.5438], ["N", 0.5, 0.0, 0.5438], ["N", 0.6667, 0.3333, 0.5438], ["N", 0.8333, 0.6667, 0.5438], ["N", 0.8333, 0.1667, 0.5438], ["Ga", 0.0, 0.5, 0.5009], ["Ga", 0.1667, 0.8333, 0.5009], ["Ga", 0.0, 0.0, 0.5009], ["Ga", 0.1667, 0.3333, 0.5009], ["Ga", 0.3333, 0.6667, 0.5009], ["Ga", 0.3333, 0.1667, 0.5009], ["Ga", 0.5, 0.5, 0.5009], ["Ga", 0.6667, 0.8333, 0.5009], ["Ga", 0.5, 0.0, 0.5009], ["Ga", 0.6667, 0.3333, 0.5009], ["Ga", 0.8333, 0.6667, 0.5009], ["Ga", 0.8333, 0.1667, 0.5009], ["N", 0.1667, 0.6667, 0.4869], ["N", 0.3333, 1.0, 0.4869], ["N", 0.1667, 0.1667, 0.4869], ["N", 0.3333, 0.5, 0.4869], ["N", 0.5, 0.8333, 0.4869], ["N", 0.5, 0.3333, 0.4869], ["N", 0.6667, 0.6667, 0.4869], ["N", 0.8333, 1.0, 0.4869], ["N", 0.6667, 0.1667, 0.4869], ["N", 0.8333, 0.5, 0.4869], ["N", 0.0, 0.8333, 0.4869], ["N", 1.0, 0.3333, 0.4869], ["Ga", 0.1667, 0.6667, 0.444], ["Ga", 0.3333, 1.0, 0.444], ["Ga", 0.1667, 0.1667, 0.444], ["Ga", 0.3333, 0.5, 0.444], ["Ga", 0.5, 0.8333, 0.444], ["Ga", 0.5, 0.3333, 0.444], ["Ga", 0.6667, 0.6667, 0.444], ["Ga", 0.8333, 1.0, 0.444], ["Ga", 0.6667, 0.1667, 0.444], ["Ga", 0.8333, 0.5, 0.444], ["Ga", 0.0, 0.8333, 0.444], ["Ga", 1.0, 0.3333, 0.444], ["N", 0.0, 0.5, 0.43], ["N", 0.1667, 0.8333, 0.43], ["N", 0.0, 0.0, 0.43], ["N", 0.1667, 0.3333, 0.43], ["N", 0.3333, 0.6667, 0.43], ["N", 0.3333, 0.1667, 0.43], ["N", 0.5, 0.5, 0.43], ["N", 0.6667, 0.8333, 0.43], ["N", 0.5, 0.0, 0.43], ["N", 0.6667, 0.3333, 0.43], ["N", 0.8333, 0.6667, 0.43], ["N", 0.8333, 0.1667, 0.43], ["Ga", 0.0, 0.5, 0.3871], ["Ga", 0.1667, 0.8333, 0.3871], ["Ga", 0.0, 0.0, 0.3871], ["Ga", 0.1667, 0.3333, 0.3871], ["Ga", 0.3333, 0.6667, 0.3871], ["Ga", 0.3333, 0.1667, 0.3871], ["Ga", 0.5, 0.5, 0.3871], ["Ga", 0.6667, 0.8333, 0.3871], ["Ga", 0.5, 0.0, 0.3871], ["Ga", 0.6667, 0.3333, 0.3871], ["Ga", 0.8333, 0.6667, 0.3871], ["Ga", 0.8333, 0.1667, 0.3871], ["N", 0.1667, 0.6667, 0.3731], ["N", 0.3333, 1.0, 0.3731], ["N", 0.1667, 0.1667, 0.3731], ["N", 0.3333, 0.5, 0.3731], ["N", 0.5, 0.8333, 0.3731], ["N", 0.5, 0.3333, 0.3731], ["N", 0.6667, 0.6667, 0.3731], ["N", 0.8333, 1.0, 0.3731], ["N", 0.6667, 0.1667, 0.3731], ["N", 0.8333, 0.5, 0.3731], ["N", 0.0, 0.8333, 0.3731], ["N", 1.0, 0.3333, 0.3731], ["H", 0.3333, 1.0, 0.3507], ["H", 0.1667, 0.1667, 0.3507], ["H", 0.3333, 0.5, 0.3507], ["H", 0.5, 0.8333, 0.3507], ["H", 0.6667, 0.6667, 0.3507], ["H", 0.6667, 0.1667, 0.3507], ["H", 0.8333, 0.5, 0.3507], ["H", 0.0, 0.8333, 0.3507], ["H", 1.0, 0.3333, 0.3507], ["Ga", 0.0114, 0.5018, 0.0009], ["Ga", 0.162, 0.8247, 0.0005], ["Ga", 0.0051, 0.9978, 0.998], ["Ga", 0.1705, 0.3327, 0.0075], ["Ga", 0.3389, 0.6759, 0.9993], ["Ga", 0.3414, 0.1697, 0.0004], ["Ga", 0.5037, 0.5032, 0.9973], ["Ga", 0.6716, 0.8388, 0.997], ["Ga", 0.5028, 0.0034, 0.0001], ["Ga", 0.6772, 0.3369, 0.9992], ["Ga", 0.835, 0.6691, 0.0003], ["Ga", 0.8409, 0.1675, 0.0003], ["N", 0.1731, 0.6675, 0.0155], ["N", 0.3318, 0.9973, 0.0137], ["N", 0.1712, 0.166, 0.0141], ["N", 0.3371, 0.5033, 0.0127], ["N", 0.5069, 0.838, 0.0138], ["N", 0.5085, 0.3395, 0.0131], ["N", 0.6655, 0.669, 0.0129], ["N", 0.8397, 0.0005, 0.0131], ["N", 0.6736, 0.1691, 0.014], ["N", 0.842, 0.5029, 0.0137], ["N", 0.0009, 0.834, 0.0148], ["N", 0.004, 0.3325, 0.0155], ["Ga", 0.1677, 0.6672, 0.0574], ["Ga", 0.333, 0.9989, 0.0566], ["Ga", 0.1666, 0.164, 0.0575], ["Ga", 0.3362, 0.5028, 0.0571], ["Ga", 0.5019, 0.8345, 0.0564], ["Ga", 0.5018, 0.3349, 0.0563], ["Ga", 0.6665, 0.6675, 0.056], ["Ga", 0.8338, 0.9992, 0.0561], ["Ga", 0.6673, 0.1671, 0.0567], ["Ga", 0.8342, 0.5004, 0.0565], ["Ga", 0.0001, 0.8334, 0.0569], ["Ga", 0.9986, 0.3331, 0.0582], ["N", 0.0, 0.5, 0.0709], ["N", 0.1667, 0.8333, 0.0709], ["N", 0.0, 0.0, 0.0709], ["N", 0.1667, 0.3333, 0.0709], ["N", 0.3333, 0.6667, 0.0709], ["N", 0.3333, 0.1667, 0.0709], ["N", 0.5, 0.5, 0.0709], ["N", 0.6667, 0.8333, 0.0709], ["N", 0.5, 0.0, 0.0709], ["N", 0.6667, 0.3333, 0.0709], ["N", 0.8333, 0.6667, 0.0709], ["N", 0.8333, 0.1667, 0.0709], ["Ga", 0.0, 0.5, 0.1138], ["Ga", 0.1667, 0.8333, 0.1138], ["Ga", 0.0, 0.0, 0.1138], ["Ga", 0.1667, 0.3333, 0.1138], ["Ga", 0.3333, 0.6667, 0.1138], ["Ga", 0.3333, 0.1667, 0.1138], ["Ga", 0.5, 0.5, 0.1138], ["Ga", 0.6667, 0.8333, 0.1138], ["Ga", 0.5, 0.0, 0.1138], ["Ga", 0.6667, 0.3333, 0.1138], ["Ga", 0.8333, 0.6667, 0.1138], ["Ga", 0.8333, 0.1667, 0.1138], ["N", 0.1667, 0.6667, 0.1278], ["N", 0.3333, 1.0, 0.1278], ["N", 0.1667, 0.1667, 0.1278], ["N", 0.3333, 0.5, 0.1278], ["N", 0.5, 0.8333, 0.1278], ["N", 0.5, 0.3333, 0.1278], ["N", 0.6667, 0.6667, 0.1278], ["N", 0.8333, 1.0, 0.1278], ["N", 0.6667, 0.1667, 0.1278], ["N", 0.8333, 0.5, 0.1278], ["N", 0.0, 0.8333, 0.1278], ["N", 1.0, 0.3333, 0.1278], ["Ga", 0.1667, 0.6667, 0.1707], ["Ga", 0.3333, 1.0, 0.1707], ["Ga", 0.1667, 0.1667, 0.1707], ["Ga", 0.3333, 0.5, 0.1707], ["Ga", 0.5, 0.8333, 0.1707], ["Ga", 0.5, 0.3333, 0.1707], ["Ga", 0.6667, 0.6667, 0.1707], ["Ga", 0.8333, 1.0, 0.1707], ["Ga", 0.6667, 0.1667, 0.1707], ["Ga", 0.8333, 0.5, 0.1707], ["Ga", 0.0, 0.8333, 0.1707], ["Ga", 1.0, 0.3333, 0.1707], ["N", 0.0, 0.5, 0.1847], ["N", 0.1667, 0.8333, 0.1847], ["N", 0.0, 0.0, 0.1847], ["N", 0.1667, 0.3333, 0.1847], ["N", 0.3333, 0.6667, 0.1847], ["N", 0.3333, 0.1667, 0.1847], ["N", 0.5, 0.5, 0.1847], ["N", 0.6667, 0.8333, 0.1847], ["N", 0.5, 0.0, 0.1847], ["N", 0.6667, 0.3333, 0.1847], ["N", 0.8333, 0.6667, 0.1847], ["N", 0.8333, 0.1667, 0.1847], ["Ga", 0.0, 0.5, 0.2276], ["Ga", 0.1667, 0.8333, 0.2276], ["Ga", 0.0, 0.0, 0.2276], ["Ga", 0.1667, 0.3333, 0.2276], ["Ga", 0.3333, 0.6667, 0.2276], ["Ga", 0.3333, 0.1667, 0.2276], ["Ga", 0.5, 0.5, 0.2276], ["Ga", 0.6667, 0.8333, 0.2276], ["Ga", 0.5, 0.0, 0.2276], ["Ga", 0.6667, 0.3333, 0.2276], ["Ga", 0.8333, 0.6667, 0.2276], ["Ga", 0.8333, 0.1667, 0.2276], ["N", 0.1667, 0.6667, 0.2416], ["N", 0.3333, 1.0, 0.2416], ["N", 0.1667, 0.1667, 0.2416], ["N", 0.3333, 0.5, 0.2416], ["N", 0.5, 0.8333, 0.2416], ["N", 0.5, 0.3333, 0.2416], ["N", 0.6667, 0.6667, 0.2416], ["N", 0.8333, 1.0, 0.2416], ["N", 0.6667, 0.1667, 0.2416], ["N", 0.8333, 0.5, 0.2416], ["N", 0.0, 0.8333, 0.2416], ["N", 1.0, 0.3333, 0.2416], ["H", 0.3333, 1.0, 0.264], ["H", 0.1667, 0.1667, 0.264], ["H", 0.3333, 0.5, 0.264], ["H", 0.5, 0.8333, 0.264], ["H", 0.6667, 0.6667, 0.264], ["H", 0.6667, 0.1667, 0.264], ["H", 0.8333, 0.5, 0.264], ["H", 0.0, 0.8333, 0.264], ["H", 1.0, 0.3333, 0.264], ["O", 0.4098, 0.2328, 0.8951], ["O", 0.3516, 0.1751, 0.9607], ["O", 0.4308, 0.4937, 0.7745], ["Y", 0.8785, 0.5933, 0.8059], ["Mg", 0.0004, 0.3435, 0.9361], ["Y", 0.4968, 0.8696, 0.9288], ["O", 0.1601, 0.5059, 0.7076], ["O", 0.691, 0.4809, 0.7717], ["Y", 0.0226, 0.515, 0.7447], ["O", 0.9955, 0.5083, 0.6563], ["O", 0.6298, 0.1374, 0.7815], ["O", 0.9236, 0.0971, 0.7917], ["Mg", 0.8341, 0.5068, 0.679], ["Mg", 0.768, 0.0979, 0.8719], ["O", 0.3407, 0.7018, 0.8279], ["O", 0.1526, 0.0158, 0.8956], ["O", 0.6753, 0.3331, 0.657], ["Y", 0.7989, 0.6529, 0.7396], ["Y", 0.43, 0.6073, 0.8587], ["O", 0.1268, 0.7894, 0.961], ["O", 0.9394, 0.4251, 0.906], ["Y", 0.6857, 0.6848, 0.9286], ["O", 0.6846, 0.9946, 0.8336], ["O", 0.1675, 0.266, 0.757], ["Y", 0.5112, 0.3473, 0.6841], ["O", 0.89, 0.4034, 0.7809], ["O", 0.1275, 0.0917, 0.841], ["Mg", 0.0154, 0.3649, 0.8708], ["Mg", 0.3472, 0.0478, 0.8799], ["Mg", 0.6619, 0.6688, 0.6769], ["O", 0.689, 0.5263, 0.7028], ["O", 0.9885, 0.0066, 0.6537], ["O", 0.5398, 0.8384, 0.7729], ["Y", 0.974, 0.8739, 0.8699], ["O", 0.4981, 0.6739, 0.9049], ["O", 0.8648, 0.1834, 0.9597], ["Y", 0.2105, 0.9835, 0.9388], ["Y", 0.9911, 0.3327, 0.6824], ["Mg", 0.5085, 0.8272, 0.6777], ["O", 0.3289, 0.9396, 0.7771], ["O", 0.5137, 0.0215, 0.9603], ["O", 0.0284, 0.0022, 0.9581], ["Y", 0.2063, 0.2301, 0.8816], ["Y", 0.3263, 0.203, 0.7509], ["Mg", 0.6924, 0.167, 0.9444], ["O", 0.3364, 0.338, 0.7085], ["O", 0.7064, 0.5094, 0.9091], ["O", 0.7869, 0.8271, 0.761], ["O", 0.8198, 0.6594, 0.9607], ["Y", 0.9856, 0.8341, 0.6781], ["O", 0.6436, 0.9729, 0.7097], ["O", 0.8188, 0.1571, 0.6566], ["O", 0.6875, 0.0523, 0.9108], ["Y", 0.8906, 0.0371, 0.9283], ["Y", 0.3105, 0.4892, 0.7381], ["O", 0.0647, 0.3585, 0.8277], ["O", 0.5241, 0.1936, 0.7236], ["Y", 0.1979, 0.7242, 0.8706], ["O", 0.4879, 0.6596, 0.706], ["O", 0.2138, 0.5666, 0.7718], ["O", 0.9759, 0.1473, 0.7039], ["O", 0.5015, 0.9859, 0.6566], ["Y", 0.5238, 0.3381, 0.9339], ["Y", 0.83, 0.221, 0.8096], ["O", 0.9948, 0.6869, 0.7647], ["Y", 0.1643, 0.8596, 0.7411], ["Y", 0.4794, 0.9396, 0.813], ["Y", 0.3129, 0.5264, 0.9311], ["Mg", 0.821, 0.9917, 0.6785], ["O", 0.8073, 0.8249, 0.7046], ["O", 0.8084, 0.2787, 0.8551], ["O", 0.9682, 0.1666, 0.8848], ["O", 0.8405, 0.3576, 0.7135], ["Y", 0.8144, 0.47, 0.8735], ["Y", 0.9757, 0.0521, 0.7465], ["Y", 0.9519, 0.6001, 0.9365], ["O", 0.1285, 0.0098, 0.7677], ["O", 0.3579, 0.6952, 0.9596], ["O", 0.6858, 0.8568, 0.9562], ["Mg", 0.6393, 0.8108, 0.7325], ["O", 0.9325, 0.8154, 0.822], ["O", 0.3469, 0.1866, 0.6552], ["O", 0.3445, 0.6741, 0.6547], ["O", 0.1358, 0.0041, 0.7116], ["O", 0.3432, 0.3939, 0.8447], ["O", 0.5028, 0.5067, 0.6551], ["O", 0.7083, 0.4876, 0.8359], ["O", 0.3219, 0.8388, 0.7157], ["Y", 0.7653, 0.8692, 0.8065], ["O", 0.0011, 0.6765, 0.708], ["O", 0.2257, 0.5462, 0.884], ["O", 0.4885, 0.5013, 0.9555], ["O", 0.0461, 0.4969, 0.9619], ["O", 0.8214, 0.6573, 0.6541], ["Mg", 0.4282, 0.6554, 0.792], ["O", 0.1582, 0.3113, 0.9265], ["Y", 0.1898, 0.6964, 0.6803], ["Y", 0.1696, 0.168, 0.6797], ["Mg", 0.3479, 0.5167, 0.6736], ["Y", 0.1604, 0.2543, 0.8072], ["O", 0.3314, 0.8932, 0.9045], ["Mg", 0.7003, 0.3133, 0.7555], ["Y", 0.6471, 0.1503, 0.6838], ["O", 0.1746, 0.3508, 0.6558], ["O", 0.3183, 0.9425, 0.8436], ["O", 0.003, 0.7055, 0.8906], ["O", 0.6909, 0.3315, 0.9587], ["O", 0.5777, 0.6668, 0.8212], ["O", 0.8183, 0.8557, 0.8989], ["Mg", 0.1443, 0.5479, 0.8124], ["Y", 0.5246, 0.4351, 0.8099], ["O", 0.6666, 0.8323, 0.6554], ["Y", 0.5009, 0.9838, 0.7451], ["Y", 0.191, 0.9814, 0.8106], ["O", 0.0298, 0.5969, 0.8376], ["O", 0.3539, 0.2157, 0.7977], ["O", 0.1536, 0.8341, 0.6534]]}, "structure_after_r2scan": {"lattice_angstrom": [[9.567, 5.524, 0.0], [-9.567, 5.524, 0.0], [0.0, 0.0, 45.643]], "sites_fractional": [["Ga", 0.9984, 0.5024, 0.6149], ["Ga", 0.1656, 0.835, 0.614], ["Ga", 0.9968, 0.9998, 0.613], ["Ga", 0.1675, 0.3354, 0.6145], ["Ga", 0.3345, 0.668, 0.6144], ["Ga", 0.335, 0.1674, 0.6156], ["Ga", 0.4998, 0.4998, 0.6151], ["Ga", 0.6642, 0.832, 0.6151], ["Ga", 0.4967, 0.997, 0.6165], ["Ga", 0.6652, 0.3322, 0.6155], ["Ga", 0.8305, 0.665, 0.6138], ["Ga", 0.8267, 0.1625, 0.6148], ["N", 0.1667, 0.6668, 0.6008], ["N", 0.3336, 0.001, 0.6011], ["N", 0.1669, 0.1677, 0.6011], ["N", 0.3335, 0.5007, 0.6007], ["N", 0.4994, 0.8336, 0.6006], ["N", 0.5007, 0.3343, 0.601], ["N", 0.6645, 0.6664, 0.6005], ["N", 0.8297, 0.9991, 0.6004], ["N", 0.6625, 0.1651, 0.6012], ["N", 0.831, 0.4981, 0.6006], ["N", 0.9976, 0.833, 0.6001], ["N", 0.9971, 0.3321, 0.6019], ["Ga", 0.1668, 0.6667, 0.558], ["Ga", 0.3341, 0.0005, 0.5583], ["Ga", 0.1673, 0.1671, 0.5581], ["Ga", 0.3338, 0.5004, 0.558], ["Ga", 0.5002, 0.8339, 0.5581], ["Ga", 0.5004, 0.3336, 0.5582], ["Ga", 0.6662, 0.6668, 0.558], ["Ga", 0.8324, 0.9997, 0.5578], ["Ga", 0.6656, 0.1663, 0.5584], ["Ga", 0.8327, 0.4994, 0.558], ["Ga", 0.9997, 0.8331, 0.5576], ["Ga", 0.9994, 0.3331, 0.5584], ["N", 0.0, 0.5, 0.5438], ["N", 0.1667, 0.8333, 0.5438], ["N", 0.0, 0.0, 0.5438], ["N", 0.1667, 0.3333, 0.5438], ["N", 0.3333, 0.6667, 0.5438], ["N", 0.3333, 0.1667, 0.5438], ["N", 0.5, 0.5, 0.5438], ["N", 0.6667, 0.8333, 0.5438], ["N", 0.5, 0.0, 0.5438], ["N", 0.6667, 0.3333, 0.5438], ["N", 0.8333, 0.6667, 0.5438], ["N", 0.8333, 0.1667, 0.5438], ["Ga", 0.0, 0.5, 0.5009], ["Ga", 0.1667, 0.8333, 0.5009], ["Ga", 0.0, 0.0, 0.5009], ["Ga", 0.1667, 0.3333, 0.5009], ["Ga", 0.3333, 0.6667, 0.5009], ["Ga", 0.3333, 0.1667, 0.5009], ["Ga", 0.5, 0.5, 0.5009], ["Ga", 0.6667, 0.8333, 0.5009], ["Ga", 0.5, 0.0, 0.5009], ["Ga", 0.6667, 0.3333, 0.5009], ["Ga", 0.8333, 0.6667, 0.5009], ["Ga", 0.8333, 0.1667, 0.5009], ["N", 0.1667, 0.6667, 0.4869], ["N", 0.3333, 1.0, 0.4869], ["N", 0.1667, 0.1667, 0.4869], ["N", 0.3333, 0.5, 0.4869], ["N", 0.5, 0.8333, 0.4869], ["N", 0.5, 0.3333, 0.4869], ["N", 0.6667, 0.6667, 0.4869], ["N", 0.8333, 1.0, 0.4869], ["N", 0.6667, 0.1667, 0.4869], ["N", 0.8333, 0.5, 0.4869], ["N", 0.0, 0.8333, 0.4869], ["N", 1.0, 0.3333, 0.4869], ["Ga", 0.1667, 0.6667, 0.444], ["Ga", 0.3333, 1.0, 0.444], ["Ga", 0.1667, 0.1667, 0.444], ["Ga", 0.3333, 0.5, 0.444], ["Ga", 0.5, 0.8333, 0.444], ["Ga", 0.5, 0.3333, 0.444], ["Ga", 0.6667, 0.6667, 0.444], ["Ga", 0.8333, 1.0, 0.444], ["Ga", 0.6667, 0.1667, 0.444], ["Ga", 0.8333, 0.5, 0.444], ["Ga", 0.0, 0.8333, 0.444], ["Ga", 1.0, 0.3333, 0.444], ["N", 0.0, 0.5, 0.43], ["N", 0.1667, 0.8333, 0.43], ["N", 0.0, 0.0, 0.43], ["N", 0.1667, 0.3333, 0.43], ["N", 0.3333, 0.6667, 0.43], ["N", 0.3333, 0.1667, 0.43], ["N", 0.5, 0.5, 0.43], ["N", 0.6667, 0.8333, 0.43], ["N", 0.5, 0.0, 0.43], ["N", 0.6667, 0.3333, 0.43], ["N", 0.8333, 0.6667, 0.43], ["N", 0.8333, 0.1667, 0.43], ["Ga", 0.0, 0.5, 0.3871], ["Ga", 0.1667, 0.8333, 0.3871], ["Ga", 0.0, 0.0, 0.3871], ["Ga", 0.1667, 0.3333, 0.3871], ["Ga", 0.3333, 0.6667, 0.3871], ["Ga", 0.3333, 0.1667, 0.3871], ["Ga", 0.5, 0.5, 0.3871], ["Ga", 0.6667, 0.8333, 0.3871], ["Ga", 0.5, 0.0, 0.3871], ["Ga", 0.6667, 0.3333, 0.3871], ["Ga", 0.8333, 0.6667, 0.3871], ["Ga", 0.8333, 0.1667, 0.3871], ["N", 0.1667, 0.6667, 0.3731], ["N", 0.3333, 1.0, 0.3731], ["N", 0.1667, 0.1667, 0.3731], ["N", 0.3333, 0.5, 0.3731], ["N", 0.5, 0.8333, 0.3731], ["N", 0.5, 0.3333, 0.3731], ["N", 0.6667, 0.6667, 0.3731], ["N", 0.8333, 1.0, 0.3731], ["N", 0.6667, 0.1667, 0.3731], ["N", 0.8333, 0.5, 0.3731], ["N", 0.0, 0.8333, 0.3731], ["N", 1.0, 0.3333, 0.3731], ["H", 0.3333, 1.0, 0.3507], ["H", 0.1667, 0.1667, 0.3507], ["H", 0.3333, 0.5, 0.3507], ["H", 0.5, 0.8333, 0.3507], ["H", 0.6667, 0.6667, 0.3507], ["H", 0.6667, 0.1667, 0.3507], ["H", 0.8333, 0.5, 0.3507], ["H", 0.0, 0.8333, 0.3507], ["H", 1.0, 0.3333, 0.3507], ["Ga", 0.0109, 0.4999, 0.9995], ["Ga", 0.1582, 0.8222, 0.0002], ["Ga", 0.0008, 0.997, 0.9983], ["Ga", 0.1678, 0.3312, 0.0069], ["Ga", 0.3372, 0.6759, 0.0002], ["Ga", 0.3368, 0.1658, 0.0006], ["Ga", 0.4994, 0.5017, 0.9976], ["Ga", 0.6679, 0.8375, 0.9973], ["Ga", 0.4994, 0.002, 0.0002], ["Ga", 0.6734, 0.3362, 0.9988], ["Ga", 0.832, 0.6687, 0.9997], ["Ga", 0.837, 0.1665, 0.0001], ["N", 0.1694, 0.6654, 0.0153], ["N", 0.3283, 0.9945, 0.0139], ["N", 0.168, 0.1647, 0.0142], ["N", 0.3341, 0.5023, 0.0131], ["N", 0.5053, 0.8382, 0.0142], ["N", 0.5045, 0.3374, 0.0129], ["N", 0.6627, 0.6677, 0.013], ["N", 0.8361, 0.9999, 0.0132], ["N", 0.6707, 0.169, 0.0139], ["N", 0.8411, 0.5025, 0.0128], ["N", 0.9977, 0.8328, 0.0146], ["N", 0.0013, 0.3312, 0.0151], ["Ga", 0.167, 0.6668, 0.0572], ["Ga", 0.3324, 0.9983, 0.0566], ["Ga", 0.1663, 0.1642, 0.0574], ["Ga", 0.3355, 0.5023, 0.0571], ["Ga", 0.5018, 0.8347, 0.0565], ["Ga", 0.5014, 0.3347, 0.0561], ["Ga", 0.6662, 0.6675, 0.0559], ["Ga", 0.8333, 0.9992, 0.0561], ["Ga", 0.667, 0.1671, 0.0565], ["Ga", 0.8344, 0.5006, 0.056], ["Ga", 0.9996, 0.8332, 0.0568], ["Ga", 0.9984, 0.3332, 0.0579], ["N", 0.0, 0.5, 0.0709], ["N", 0.1667, 0.8333, 0.0709], ["N", 0.0, 0.0, 0.0709], ["N", 0.1667, 0.3333, 0.0709], ["N", 0.3333, 0.6667, 0.0709], ["N", 0.3333, 0.1667, 0.0709], ["N", 0.5, 0.5, 0.0709], ["N", 0.6667, 0.8333, 0.0709], ["N", 0.5, 0.0, 0.0709], ["N", 0.6667, 0.3333, 0.0709], ["N", 0.8333, 0.6667, 0.0709], ["N", 0.8333, 0.1667, 0.0709], ["Ga", 0.0, 0.5, 0.1138], ["Ga", 0.1667, 0.8333, 0.1138], ["Ga", 0.0, 0.0, 0.1138], ["Ga", 0.1667, 0.3333, 0.1138], ["Ga", 0.3333, 0.6667, 0.1138], ["Ga", 0.3333, 0.1667, 0.1138], ["Ga", 0.5, 0.5, 0.1138], ["Ga", 0.6667, 0.8333, 0.1138], ["Ga", 0.5, 0.0, 0.1138], ["Ga", 0.6667, 0.3333, 0.1138], ["Ga", 0.8333, 0.6667, 0.1138], ["Ga", 0.8333, 0.1667, 0.1138], ["N", 0.1667, 0.6667, 0.1278], ["N", 0.3333, 1.0, 0.1278], ["N", 0.1667, 0.1667, 0.1278], ["N", 0.3333, 0.5, 0.1278], ["N", 0.5, 0.8333, 0.1278], ["N", 0.5, 0.3333, 0.1278], ["N", 0.6667, 0.6667, 0.1278], ["N", 0.8333, 1.0, 0.1278], ["N", 0.6667, 0.1667, 0.1278], ["N", 0.8333, 0.5, 0.1278], ["N", 0.0, 0.8333, 0.1278], ["N", 1.0, 0.3333, 0.1278], ["Ga", 0.1667, 0.6667, 0.1707], ["Ga", 0.3333, 1.0, 0.1707], ["Ga", 0.1667, 0.1667, 0.1707], ["Ga", 0.3333, 0.5, 0.1707], ["Ga", 0.5, 0.8333, 0.1707], ["Ga", 0.5, 0.3333, 0.1707], ["Ga", 0.6667, 0.6667, 0.1707], ["Ga", 0.8333, 1.0, 0.1707], ["Ga", 0.6667, 0.1667, 0.1707], ["Ga", 0.8333, 0.5, 0.1707], ["Ga", 0.0, 0.8333, 0.1707], ["Ga", 1.0, 0.3333, 0.1707], ["N", 0.0, 0.5, 0.1847], ["N", 0.1667, 0.8333, 0.1847], ["N", 0.0, 0.0, 0.1847], ["N", 0.1667, 0.3333, 0.1847], ["N", 0.3333, 0.6667, 0.1847], ["N", 0.3333, 0.1667, 0.1847], ["N", 0.5, 0.5, 0.1847], ["N", 0.6667, 0.8333, 0.1847], ["N", 0.5, 0.0, 0.1847], ["N", 0.6667, 0.3333, 0.1847], ["N", 0.8333, 0.6667, 0.1847], ["N", 0.8333, 0.1667, 0.1847], ["Ga", 0.0, 0.5, 0.2276], ["Ga", 0.1667, 0.8333, 0.2276], ["Ga", 0.0, 0.0, 0.2276], ["Ga", 0.1667, 0.3333, 0.2276], ["Ga", 0.3333, 0.6667, 0.2276], ["Ga", 0.3333, 0.1667, 0.2276], ["Ga", 0.5, 0.5, 0.2276], ["Ga", 0.6667, 0.8333, 0.2276], ["Ga", 0.5, 0.0, 0.2276], ["Ga", 0.6667, 0.3333, 0.2276], ["Ga", 0.8333, 0.6667, 0.2276], ["Ga", 0.8333, 0.1667, 0.2276], ["N", 0.1667, 0.6667, 0.2416], ["N", 0.3333, 1.0, 0.2416], ["N", 0.1667, 0.1667, 0.2416], ["N", 0.3333, 0.5, 0.2416], ["N", 0.5, 0.8333, 0.2416], ["N", 0.5, 0.3333, 0.2416], ["N", 0.6667, 0.6667, 0.2416], ["N", 0.8333, 1.0, 0.2416], ["N", 0.6667, 0.1667, 0.2416], ["N", 0.8333, 0.5, 0.2416], ["N", 0.0, 0.8333, 0.2416], ["N", 1.0, 0.3333, 0.2416], ["H", 0.3333, 1.0, 0.264], ["H", 0.1667, 0.1667, 0.264], ["H", 0.3333, 0.5, 0.264], ["H", 0.5, 0.8333, 0.264], ["H", 0.6667, 0.6667, 0.264], ["H", 0.6667, 0.1667, 0.264], ["H", 0.8333, 0.5, 0.264], ["H", 0.0, 0.8333, 0.264], ["H", 1.0, 0.3333, 0.264], ["O", 0.3891, 0.2203, 0.8961], ["O", 0.3367, 0.1629, 0.961], ["O", 0.3547, 0.4686, 0.7837], ["Y", 0.8463, 0.586, 0.8061], ["Mg", 0.9888, 0.3319, 0.9334], ["Y", 0.4808, 0.8667, 0.9287], ["O", 0.1455, 0.4962, 0.708], ["O", 0.6459, 0.4766, 0.7727], ["Y", 0.9843, 0.4954, 0.7427], ["O", 0.9946, 0.5079, 0.6555], ["O", 0.5949, 0.1279, 0.7848], ["O", 0.8948, 0.0921, 0.7902], ["Mg", 0.8293, 0.5018, 0.6782], ["Mg", 0.7499, 0.0958, 0.8725], ["O", 0.3111, 0.6945, 0.8289], ["O", 0.1298, 0.0053, 0.8949], ["O", 0.6664, 0.3289, 0.6567], ["Y", 0.7694, 0.6478, 0.7401], ["Y", 0.4047, 0.6008, 0.8599], ["O", 0.1146, 0.7826, 0.961], ["O", 0.9137, 0.4142, 0.9061], ["Y", 0.6663, 0.6754, 0.9289], ["O", 0.6623, 0.9912, 0.8343], ["O", 0.1412, 0.2495, 0.7554], ["Y", 0.5045, 0.3416, 0.6855], ["O", 0.845, 0.389, 0.7795], ["O", 0.0986, 0.0899, 0.8404], ["Mg", 0.9945, 0.3618, 0.8699], ["Mg", 0.3257, 0.0383, 0.8802], ["Mg", 0.6631, 0.6665, 0.6764], ["O", 0.6842, 0.5238, 0.7022], ["O", 0.9878, 0.0012, 0.6536], ["O", 0.5127, 0.8335, 0.7742], ["Y", 0.9504, 0.8622, 0.87], ["O", 0.478, 0.6683, 0.9055], ["O", 0.8544, 0.1799, 0.9594], ["Y", 0.1896, 0.9757, 0.9384], ["Y", 0.9884, 0.3291, 0.68], ["Mg", 0.5069, 0.8269, 0.6771], ["O", 0.3041, 0.936, 0.7773], ["O", 0.5085, 0.0205, 0.9607], ["O", 0.0141, 0.9978, 0.9583], ["Y", 0.1851, 0.2225, 0.882], ["Y", 0.2903, 0.1752, 0.7491], ["Mg", 0.6833, 0.1673, 0.944], ["O", 0.3275, 0.3336, 0.7099], ["O", 0.6818, 0.5004, 0.9091], ["O", 0.753, 0.817, 0.7618], ["O", 0.8091, 0.657, 0.9602], ["Y", 0.9862, 0.8305, 0.679], ["O", 0.6264, 0.967, 0.7113], ["O", 0.8126, 0.1502, 0.6558], ["O", 0.6709, 0.0463, 0.9111], ["Y", 0.8688, 0.0241, 0.929], ["Y", 0.2825, 0.4758, 0.7404], ["O", 0.0411, 0.3563, 0.8266], ["O", 0.5134, 0.1934, 0.726], ["Y", 0.1747, 0.7176, 0.8701], ["O", 0.4737, 0.6508, 0.7089], ["O", 0.1722, 0.5621, 0.7699], ["O", 0.9672, 0.1415, 0.7028], ["O", 0.5017, 0.9853, 0.6566], ["Y", 0.5033, 0.3295, 0.9343], ["Y", 0.8056, 0.2153, 0.8096], ["O", 0.9538, 0.6677, 0.7638], ["Y", 0.1389, 0.8385, 0.7433], ["Y", 0.4557, 0.9399, 0.8136], ["Y", 0.2937, 0.5261, 0.9321], ["Mg", 0.8205, 0.9871, 0.6774], ["O", 0.808, 0.8258, 0.7053], ["O", 0.7882, 0.274, 0.8551], ["O", 0.9506, 0.1707, 0.8877], ["O", 0.8324, 0.3487, 0.7078], ["Y", 0.7903, 0.4624, 0.8736], ["Y", 0.9449, 0.0377, 0.7458], ["Y", 0.935, 0.588, 0.9366], ["O", 0.089, 0.9855, 0.7677], ["O", 0.3534, 0.6981, 0.9608], ["O", 0.6766, 0.8528, 0.9565], ["Mg", 0.6079, 0.8049, 0.7348], ["O", 0.9015, 0.8054, 0.8225], ["O", 0.3418, 0.185, 0.6556], ["O", 0.3425, 0.6705, 0.6554], ["O", 0.1406, 0.0042, 0.7127], ["O", 0.3223, 0.3867, 0.8477], ["O", 0.5001, 0.5044, 0.6559], ["O", 0.6784, 0.472, 0.8361], ["O", 0.305, 0.8343, 0.7173], ["Y", 0.7407, 0.866, 0.8074], ["O", 0.9946, 0.6675, 0.7077], ["O", 0.2007, 0.5413, 0.885], ["O", 0.4755, 0.4969, 0.9562], ["O", 0.0447, 0.4899, 0.9602], ["O", 0.8218, 0.6583, 0.654], ["Mg", 0.4036, 0.6554, 0.7947], ["O", 0.1564, 0.3093, 0.9271], ["Y", 0.1856, 0.6907, 0.6815], ["Y", 0.1643, 0.1646, 0.6802], ["Mg", 0.3461, 0.513, 0.6755], ["Y", 0.1425, 0.2584, 0.8055], ["O", 0.3133, 0.8845, 0.9042], ["Mg", 0.6502, 0.3027, 0.7616], ["Y", 0.6484, 0.1507, 0.6846], ["O", 0.1759, 0.3486, 0.6556], ["O", 0.2892, 0.9359, 0.8436], ["O", 0.9801, 0.6957, 0.8914], ["O", 0.681, 0.332, 0.9582], ["O", 0.553, 0.662, 0.8222], ["O", 0.797, 0.847, 0.8988], ["Mg", 0.118, 0.5457, 0.8115], ["Y", 0.4906, 0.4241, 0.8118], ["O", 0.6635, 0.828, 0.6557], ["Y", 0.4785, 0.9807, 0.7453], ["Y", 0.1638, 0.9794, 0.8109], ["O", 0.0012, 0.5914, 0.8371], ["O", 0.323, 0.2035, 0.7967], ["O", 0.1518, 0.8294, 0.6538]]}, "definitions": "The barrier for holes is the channel's valence edge less the insulator's, and that for electrons is the insulator's conduction edge less the channel's. By our own rule, the glass's valence edge passes over one filled level for every 20 anions, which in oxides usually puts it 0.2 to 0.7 eV under the highest, and with nitrogen can put it further. Its conduction edge passes over up to as many empty levels that are spread over fewer than ten atoms.", "run_times": ["r²SCAN and HSE06 on the channel's crystal (4 atoms): 11 s on 16 vCPUs (Intel Xeon).", "melt, quench and vibrations of the glass with PET-MAD, 6 runs (101 atoms): 1,499 to 1,722 s each on 4 vCPUs (AMD EPYC).", "r²SCAN relaxation of the glass in the DFT code, 6 runs (101 atoms): 136 to 743 s each on 16 vCPUs (AMD EPYC, Intel Xeon).", "levels of the glass in the DFT code, once with HSE06 and twice with dielectric-dependent PBE0, 6 runs (101 atoms): 193 to 607 s each on 16 vCPUs (AMD EPYC, Intel Xeon).", "melt and quench of the insulator on the channel with PET-MAD, 10 runs (285 atoms): 674 to 2,874 s each on 16 vCPUs (AMD EPYC, Intel Xeon).", "r²SCAN relaxation of the stack in the DFT code, 10 runs (375 atoms): 309 to 876 s each on 16 vCPUs (AMD EPYC, Intel Xeon)."]}